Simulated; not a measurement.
{"formula": "Ca2IrAuN", "space_group": "P4/mmm", "property": "relaxed structure and formation energy", "method": {"name": "r²SCAN", "program": "dft", "known_error": "On compounds other than oxides and halides in our tests, it missed measured formation enthalpies by 0.06 eV per atom and volumes by 1.6% on average. Its competing phases and elements may have used one too. Put on one zero, their energies agreed within 0.13 meV per atom in nine of ten, but about one magnetic run in fifty ended in another state."}, "notes": ["A learned potential took the relaxation's first steps, and DFT finished it. No distortion of lower symmetry was looked for, except any that an order of spins or orbitals brings, so the crystal may be unstable against one.", "The values with spin–orbit coupling rest on a further run, with no atom moved. All the others leave it out.", "The hull is built from a list of measured and predicted phases of these elements, in the same method. Most of those were relaxed by a learned potential and then loosely by DFT, which in a few left the potential's cell as it was.", "In our tests the cohesive energies of 22 transition metals missed by 0.4 eV per atom on average, and a compound carries its elements' errors in proportion.", "The states at the Fermi level are averaged over about 0.1 eV.", "The formation energy is relative to fcc Ca, fcc Ir, fcc Au and N₂ molecules.", "Our list of phases has no other structure of this formula, so none was compared."], "structure": {"cell": {"a": 5.041, "c": 3.752}, "sites": [["Ca", "2e", 0, 0.5, 0.5], ["Ir", "1a", 0, 0, 0], ["Au", "1c", 0.5, 0.5, 0], ["N", "1b", 0, 0, 0.5]], "relaxed_in": "r²SCAN", "before_relaxation": {"source": "a calculated one from the Open Quantum Materials Database", "space_group": "P4/mmm", "cell": {"a": 5.075, "c": 3.774}, "sites": [["Ca", "2e", 0, 0.5, 0.5], ["Ir", "1a", 0, 0, 0], ["Au", "1c", 0.5, 0.5, 0], ["N", "1b", 0, 0, 0.5]]}}, "values": {"formation_energy_eV_per_atom": -0.834, "energy_above_hull_meV_per_atom": 0, "cohesive_energy_eV_per_atom": 4.73, "band_gap_eV": 0.0, "states_at_fermi_level_per_eV_per_atom": 0.34, "unenhanced_sommerfeld_coefficient_mJ_per_K2_per_mol_of_atoms": 0.81, "density_g_per_cm3": 8.42, "volume_Å3_per_atom": 19.07, "magnetic_order": "none", "formation_energy_with_spin_orbit_eV_per_atom": -0.826, "band_gap_with_spin_orbit_eV": 0.0, "states_at_fermi_level_with_spin_orbit_per_eV_per_atom": 0.33, "dimensions_of_bonding": 3, "is_polar": false, "nearest_neighbours_Å": {"Ir–N": 1.88, "Ca–N": 2.52, "Ca–Au": 3.14}, "neighbours": {"Ca": "2 N at 2.52 Å (180° apart), 4 Ir at 3.14 Å and 4 Au at 3.14 Å", "Ir": "2 N at 1.88 Å (180° apart), 8 Ca at 3.14 Å and 4 Au at 3.56 Å", "Au": "8 Ca at 3.14 Å and 4 Ir at 3.56 Å", "N": "2 Ir at 1.88 Å (180° apart) and 4 Ca at 2.52 Å [NIr₂Ca₄ octahedron]"}, "shortest_distances_of_other_pairs_Å": {"Ca–Ca": 3.56, "Ir–Ir": 3.75, "Au–Au": 3.75}, "lowest_mixture_of_other_formulas": [{"formula": "CaIrN", "space_group": "P4_2/mmc", "share_of_atoms": 0.375, "formation_energy_eV_per_atom": -0.755, "structure_is_from": "OQMD"}, {"formula": "Ca2AuN", "space_group": "Cmcm", "share_of_atoms": 0.3, "formation_energy_eV_per_atom": -0.92, "structure_is_from": "the Materials Project"}, {"formula": "Ca7Au10", "space_group": "Cmce", "share_of_atoms": 0.212, "formation_energy_eV_per_atom": -0.817, "structure_is_by_analogy": true}, {"formula": "CaIr2", "space_group": "P6_3/mmc", "share_of_atoms": 0.113, "formation_energy_eV_per_atom": -0.545, "structure_is_by_analogy": true}], "energy_above_that_mixture_meV_per_atom": -40}, "notes_on_the_results": {"notes": ["The relaxed crystal is itself among the listed phases, one from Alexandria.", "No lower state came from starting with parallel spins. The relaxation ended with a net 0.07 μB in its cell of 5 atoms, which counts as only a trace, so the final run had no spin."]}, "run_times": {"relaxation_and_ground_state": ["The learned potential PET-MAD, first guess at the structure, which DFT may not use (5 atoms): 10 s on 4 vCPUs (AMD EPYC).", "r²SCAN single point, 5 runs (5 atoms): from 6 s (320 k-points, light settings) to 11 s (882 k-points) on 4 vCPUs (AMD EPYC), summing to 43 s.", "r²SCAN relaxation, 2 runs (5 atoms): 18 s (350 k-points, spin-polarised, 5 steps) and 19 s (882 k-points, 3 steps) on 4 vCPUs (AMD EPYC).", "r²SCAN single point with band energies (5 atoms, 448 k-points, bands at 228 k-points): 12 s on 4 vCPUs (AMD EPYC).", "r²SCAN single point with density of states (5 atoms, 250 k-points, 2,000-point k-mesh for the density of states): 13 s on 4 vCPUs (AMD EPYC).", "r²SCAN+SOC single point with density of states (5 atoms, 250 k-points, 2,000-point k-mesh for the density of states): 15 s on 16 vCPUs (AMD EPYC).", "Together these used 12 vCPU-minutes."]}}